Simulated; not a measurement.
{"formula": "Ag3VO4", "space_group": "C2/c", "property": "quasiparticle band gap", "method": {"name": "G₀W₀ from r²SCAN with the DFT code's correction for the incomplete basis, without phonons or spin–orbit coupling, but for the values that name the coupling", "program": "The DFT code, with the basis correction from", "known_error": "In our tests on 28 compounds of Ti, V or Cr, G₀W₀ from r²SCAN with the basis correction and the self-energy's diagonal alone missed 9 measured band gaps by 0.3 eV on average (by 6% in the median) and by 0.9 at worst, and was too wide in 7 and too narrow in 2. It lay from 0.27 eV below to 2.61 eV above the 19 measured optical gaps, which excitons can lower, and differed from them by 32% in the median. Spin–orbit coupling was included in 24 of those tests."}, "notes": ["For the gap with spin–orbit coupling, each band edge is moved as the coupling moves it in r²SCAN.", "Excitons absorb light below this gap: by some tens of meV in a covalent semiconductor, by up to several tenths of an eV in an oxide, and by 1 to 4 eV where molecular ions or separate groups, such as NO₂⁻ or VO₄³⁻, hold them.", "Coordinates of k are in the reciprocal axes of the conventional cell."], "structure": {"cell": {"a": 10.083, "b": 4.986, "c": 10.202, "beta": 115.64}, "sites": [["Ag", "4a", 0, 0, 0], ["Ag", "8f", 0.2378, 0.4528, 0.0945], ["V", "4e", 0, 0.5358, 0.25], ["O", "8f", 0.0931, 0.3329, 0.3979], ["O", "8f", 0.1207, 0.2653, 0.7127]], "relaxed_in": "r²SCAN", "starting_structure": "a measured one from the Crystallography Open Database"}, "values": {"band_gap_eV": 2.19, "gap_type": "indirect", "valence_top_at": "near k = (0, 0.59, 0)", "conduction_bottom_at": "Γ", "least_direct_gap_eV": 2.59, "least_direct_gap_at": "near k = (0, 0.3, 0)", "numerical_error_eV": 0.25, "quasiparticle_weight_at_valence_top": 0.73, "quasiparticle_weight_at_conduction_bottom": 0.77, "gap_between_the_same_states_in_r²SCAN_eV": 1.17, "gap_between_the_same_states_with_bare_exchange_eV": 8.5, "band_gap_with_spin_orbit_eV": 2.18, "least_direct_gap_with_spin_orbit_eV": 2.58}, "ground_state": {"method": "r²SCAN", "program": "dft", "energy_above_hull_meV_per_atom": 0, "band_gap_eV": 1.16, "magnetic_order": "none"}, "notes_on_the_results": {"notes": ["On 32 k-points, with the screening and the empty bands cut off at 100 eV, G₀W₀'s gap is an unconverged 1.82 eV between the final edge states. Extrapolating the mesh, from 15 and 32 points, changes that by 0.00 eV. The DFT code's own correction for the incomplete basis, taken from two further runs on that finer mesh, one without it and one with it and with the program's own choice of bands and screening cutoff, changes it by +0.36 eV. An edge lies between the mesh's points, where the correction is interpolated. The numerical error is about ±0.25 eV, mostly from the basis. The basis's share of that error isn't measured for this crystal, but is taken as 40% of the correction, and at least 0.25 eV.", "The compact d levels of Ag and V converge very slowly with the basis in GW, so where they form a band edge, the gap rests on the DFT code's correction for that basis, and may be off by a few tenths of an eV. Its accuracy isn't established for V, where the error may be larger.", "Spin–orbit coupling changes r²SCAN's gap by under 0.02 eV.", "As is usual, this G₀W₀ takes only the self-energy's diagonal, and linearises the quasiparticle equation. The weights Z are from the runs without the basis correction.", "The DFT code gives the quasiparticle levels and their correction for the basis, and our own scripts extrapolate them in k-points and interpolate them onto a denser mesh of k-points."]}, "run_times": {"this_property": ["G₀W₀@r²SCAN quasiparticle energies with their ground state (16 atoms, 15 k-points, 619 bands, 100 eV screening cutoff): 31 s on 4 vCPUs (Intel Xeon).", "G₀W₀@r²SCAN quasiparticle energies with their ground state (16 atoms, 32 k-points, 619 bands, 100 eV screening cutoff): 23 s on 16 vCPUs (Intel Xeon).", "r²SCAN single point with band energies, 2 runs (16 atoms, 50 k-points): 12 s (bands at 11 k-points) and 15 s (bands at 3 k-points) on 4 vCPUs (Intel Xeon).", "G₀W₀@r²SCAN quasiparticle energies without the basis correction, with their ground state (16 atoms, 32 k-points, 619 bands, 100 eV screening cutoff): 65 s on 4 vCPUs (Intel Xeon).", "G₀W₀@r²SCAN quasiparticle energies with the basis correction, with their ground state (16 atoms, 32 k-points, 424 bands, 100 eV screening cutoff): 83 s on 4 vCPUs (Intel Xeon).", "r²SCAN+SOC single point with band energies (16 atoms, 50 k-points, with a search for the band edges over many further k-points): 37 s on 16 vCPUs (Intel Xeon).", "Together these used 30 vCPU-minutes."]}}